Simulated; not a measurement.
{"material": "amorphous Y₂O₃ on Si₃Ge", "family": "amorphous insulators on silicon, germanium and other cubic channels", "design": {"channel": "Si3Ge", "host": "Y", "guest": null, "share": 0.3, "nitrogen": 0}, "what": "one periodic stack of amorphous Y₂O₃ and Si₃Ge(001), with two interfaces", "formula": "Y44Ge24O82Si64", "method": "A stack is periodic, with two abrupt interfaces on Si₃Ge(001), and has no native oxide, interlayer, hydrogen or fixed charge. The insulator has just enough extra anions to take the electrons of the faces' cut bonds. The channel is an unstrained, ordered cell of eight atoms, and not a random alloy. The insulator was melted and quenched between the faces by the learned potential PET-MAD, with every mass set to 25 u, under restraints that keep the channel whole, its back bonds free of anions, the anions apart and the film unpolarised. Then r²SCAN relaxed it for up to about eight steps at one k-point, with the channel's inner planes held, and lined up the two sides by the potentials at their atoms. The insulator's edges are medians over 6 cells of the glass alone, which PET-MAD quenched and r²SCAN relaxed. They are from PBE0 with 1/ε∞ of exact exchange, in one snapshot of PET-MAD's zero-point and 300 K vibrations. The channel's edges are HSE06's at r²SCAN's lattice, with the valence edge raised as spin–orbit coupling raises r²SCAN's. The code is our DFT code, but for the channel's lattice and spin–orbit shift and the glass's ε∞, which are VASP's.", "check_against_measurements": {"summary": "This method failed its check, against internal photoemission from one group on 12 channels and photoemission from seven groups on silicon. Between channels, a change in the insulator's conduction edge over the channel's valence edge was 0.68 eV off (root mean square), where 0.5 was allowed and predicting no change gives 0.70. A change of insulator was 0.69 eV off for electrons, against 0.64, and 0.87 for holes, against 0.92. Without silica, both were about twice as far off as predicting no change. Against internal photoemission, the conduction edges of insulators other than silica lay 0.5 eV too low on silicon, on average, and 0.5 eV too high on germanium. Barriers for holes were 0.7 eV too high on average, and Al₂O₃'s and HfO₂'s on silicon 0.9 to 2.3 eV too high. Nine of the alloy channels weren't compared, SiGe among them. The channel's gap, which the barrier for electrons subtracts, is unchecked, as are the density, the permittivity and the bonds.", "properties": {}}, "caveats": ["The potential feels no long-range field, and it sets where the ions near the interface end up, and so the interface's dipole. Melting eight pairs again in r²SCAN moved their mean barriers by up to 0.7 eV, and the standard errors leave that out.", "A stack has a gap if r²SCAN gives it over 0.3 eV at its one k-point. The others are averaged in, and the mean is unsound if they are the majority.", "By our own rule, a cell is partly crystallised if its cations' strongest Bragg peak is over half a perfect crystal's. Glassy ones have 0.15 to 0.4 of it, and some lie between.", "The hybrid's gaps of these glasses can miss those of real films by about 2 eV either way. Silica's is 9.9 eV against a measured 8.9 (Afanas'ev and Stesmans, 2000)."], "against_photoemission": "This very pair wasn't compared. In the check's Y₂O₃ on Si, the insulator's conduction edge over the channel's valence edge is 0.13 eV below the median of 2 series of measurements (whose values span 0.4 eV), and the barrier for holes is 0.14 eV below the median of 2 series of measurements (whose values span 0.8 eV). This design may miss by another amount.", "this_stack": {"electron_barrier_ev": 1.755, "hole_barrier_ev": 2.793, "r2scan_gap_at_one_k_point_ev": 1.194}, "mean_of_all_stacks": {"electron_barrier_ev": 1.724, "hole_barrier_ev": 2.824, "percent_with_a_gap": 100.0}, "partly_crystallised": false, "strongest_bragg_peak_of_the_cations": 0.35, "mean_atom_of_the_channel_faces": {"bonds_to_insulator_anions": 2.062, "bonds_to_insulator_cations": 0.0, "bonds_along_the_face": 0.0, "share_with_under_four_bonds": 0.0}, "largest_force_left_ev_angstrom": 0.701, "quench_ps": 13.8, "structure_from_learned_potential": {"lattice_angstrom": [[10.99, 0.0, 0.0], [0.0, 10.99, 0.0], [0.0, 0.0, 30.869]], "sites_fractional": [["Si", 0.9846, 0.9858, 0.4391], ["Si", 0.2743, 0.2834, 0.4503], ["Si", 0.0361, 0.5409, 0.4473], ["Si", 0.2422, 0.7422, 0.4411], ["Si", 0.534, 0.0254, 0.4462], ["Si", 0.7394, 0.2326, 0.4473], ["Si", 0.4759, 0.494, 0.4481], ["Si", 0.7765, 0.7846, 0.4491], ["Ge", 0.1286, 0.3822, 0.4041], ["Si", 0.3821, 0.1359, 0.4054], ["Ge", 0.1236, 0.8731, 0.3972], ["Si", 0.3792, 0.6283, 0.3993], ["Ge", 0.624, 0.3782, 0.4062], ["Si", 0.8767, 0.1323, 0.3999], ["Ge", 0.6304, 0.8776, 0.4016], ["Si", 0.8833, 0.6382, 0.4048], ["Si", 0.0037, 0.255, 0.3573], ["Ge", 0.2566, 0.008, 0.3574], ["Si", 0.9988, 0.7487, 0.3543], ["Ge", 0.2526, 0.503, 0.3552], ["Si", 0.5028, 0.2546, 0.3575], ["Ge", 0.7542, 0.0042, 0.355], ["Si", 0.5038, 0.7528, 0.3564], ["Ge", 0.7535, 0.5051, 0.3599], ["Si", 0.1236, 0.1264, 0.3115], ["Si", 0.3764, 0.3736, 0.3115], ["Si", 0.1236, 0.6264, 0.3115], ["Si", 0.3764, 0.8736, 0.3115], ["Si", 0.6236, 0.1264, 0.3115], ["Si", 0.8764, 0.3736, 0.3115], ["Si", 0.6236, 0.6264, 0.3115], ["Si", 0.8764, 0.8736, 0.3115], ["Si", 0.9986, 0.0014, 0.268], ["Si", 0.2514, 0.2486, 0.268], ["Si", 0.9986, 0.5014, 0.268], ["Si", 0.2514, 0.7486, 0.268], ["Si", 0.4986, 0.0014, 0.268], ["Si", 0.7514, 0.2486, 0.268], ["Si", 0.4986, 0.5014, 0.268], ["Si", 0.7514, 0.7486, 0.268], ["Ge", 0.1236, 0.3736, 0.2235], ["Si", 0.3764, 0.1264, 0.2235], ["Ge", 0.1236, 0.8736, 0.2235], ["Si", 0.3764, 0.6264, 0.2235], ["Ge", 0.6236, 0.3736, 0.2235], ["Si", 0.8764, 0.1264, 0.2235], ["Ge", 0.6236, 0.8736, 0.2235], ["Si", 0.8764, 0.6264, 0.2235], ["Si", 0.9986, 0.2486, 0.178], ["Ge", 0.2514, 0.0014, 0.178], ["Si", 0.9986, 0.7486, 0.178], ["Ge", 0.2514, 0.5014, 0.178], ["Si", 0.4986, 0.2486, 0.178], ["Ge", 0.7514, 0.0014, 0.178], ["Si", 0.4986, 0.7486, 0.178], ["Ge", 0.7514, 0.5014, 0.178], ["Si", 0.1236, 0.1264, 0.1335], ["Si", 0.3764, 0.3736, 0.1335], ["Si", 0.1236, 0.6264, 0.1335], ["Si", 0.3764, 0.8736, 0.1335], ["Si", 0.6236, 0.1264, 0.1335], ["Si", 0.8764, 0.3736, 0.1335], ["Si", 0.6236, 0.6264, 0.1335], ["Si", 0.8764, 0.8736, 0.1335], ["Si", 0.9951, 0.0044, 0.0907], ["Si", 0.2559, 0.2428, 0.0928], ["Si", 0.9955, 0.5036, 0.0889], ["Si", 0.2548, 0.7471, 0.0892], ["Si", 0.5031, 0.9971, 0.0875], ["Si", 0.7532, 0.2446, 0.0888], ["Si", 0.5001, 0.5008, 0.089], ["Si", 0.7501, 0.7475, 0.0863], ["Ge", 0.1219, 0.3622, 0.0525], ["Si", 0.3757, 0.1266, 0.045], ["Ge", 0.1158, 0.8707, 0.0486], ["Si", 0.3902, 0.6363, 0.0435], ["Ge", 0.6137, 0.3556, 0.0447], ["Si", 0.8811, 0.1279, 0.0425], ["Ge", 0.6092, 0.8568, 0.0388], ["Si", 0.8766, 0.6211, 0.0384], ["Si", 0.0293, 0.2369, 0.0001], ["Ge", 0.2266, 0.0149, 0.0044], ["Si", 0.9864, 0.7752, 0.9979], ["Ge", 0.2613, 0.4829, 0.0126], ["Si", 0.4657, 0.2641, 0.995], ["Ge", 0.7606, 0.9846, 0.9991], ["Si", 0.5192, 0.7025, 0.9781], ["Ge", 0.7339, 0.4801, 0.9969], ["O", 0.9862, 0.4974, 0.4939], ["O", 0.4001, 0.5077, 0.6273], ["O", 0.8541, 0.2161, 0.8728], ["O", 0.2544, 0.3513, 0.712], ["O", 0.5513, 0.0886, 0.6701], ["Y", 0.0387, 0.3352, 0.5373], ["O", 0.6956, 0.0902, 0.5801], ["O", 0.712, 0.0556, 0.7511], ["O", 0.3624, 0.0658, 0.5656], ["O", 0.6396, 0.7383, 0.857], ["O", 0.0492, 0.8015, 0.8556], ["Y", 0.7928, 0.097, 0.8182], ["O", 0.718, 0.7317, 0.4941], ["O", 0.178, 0.0981, 0.6927], ["Y", 0.0577, 0.2503, 0.7134], ["O", 0.9622, 0.0173, 0.7866], ["Y", 0.5218, 0.0213, 0.6031], ["Y", 0.9792, 0.7777, 0.6315], ["Y", 0.9712, 0.9741, 0.5405], ["O", 0.2045, 0.6034, 0.8905], ["Y", 0.2369, 0.9199, 0.7128], ["O", 0.506, 0.5673, 0.4925], ["O", 0.5384, 0.892, 0.7893], ["O", 0.5941, 0.7902, 0.9446], ["O", 0.4409, 0.2711, 0.7922], ["O", 0.1546, 0.6985, 0.6123], ["O", 0.7993, 0.2857, 0.4903], ["O", 0.5494, 0.5623, 0.765], ["Y", 0.5879, 0.4041, 0.8107], ["Y", 0.8823, 0.9415, 0.7271], ["O", 0.062, 0.751, 0.9529], ["O", 0.3662, 0.6693, 0.5577], ["Y", 0.8535, 0.6144, 0.537], ["Y", 0.2817, 0.0264, 0.5055], ["O", 0.4256, 0.9676, 0.8816], ["O", 0.2969, 0.8092, 0.4842], ["Y", 0.6935, 0.2238, 0.9153], ["O", 0.1834, 0.505, 0.9639], ["O", 0.0395, 0.3573, 0.6525], ["Y", 0.505, 0.7662, 0.5186], ["O", 0.7779, 0.9016, 0.6619], ["O", 0.3736, 0.3909, 0.4669], ["O", 0.758, 0.5403, 0.8127], ["Y", 0.8739, 0.4662, 0.6447], ["Y", 0.3015, 0.1029, 0.9036], ["O", 0.9824, 0.3142, 0.959], ["O", 0.4079, 0.6575, 0.945], ["O", 0.2772, 0.9541, 0.9545], ["O", 0.3098, 0.9124, 0.6454], ["Y", 0.3809, 0.4979, 0.7309], ["Y", 0.6215, 0.9215, 0.8919], ["Y", 0.3979, 0.4701, 0.5504], ["Y", 0.4963, 0.7182, 0.8109], ["Y", 0.5706, 0.9375, 0.7194], ["O", 0.5293, 0.3412, 0.7055], ["Y", 0.0773, 0.6679, 0.7256], ["O", 0.8862, 0.8787, 0.9802], ["O", 0.0177, 0.4297, 0.8664], ["O", 0.6134, 0.585, 0.9783], ["Y", 0.7236, 0.2418, 0.7188], ["O", 0.266, 0.6378, 0.6986], ["O", 0.8929, 0.1375, 0.6967], ["Y", 0.7508, 0.5875, 0.7349], ["O", 0.8499, 0.408, 0.7243], ["O", 0.8115, 0.9221, 0.8613], ["O", 0.7416, 0.2851, 0.7908], ["Y", 0.2252, 0.4, 0.6371], ["O", 0.483, 0.9598, 0.4895], ["O", 0.5163, 0.7786, 0.6794], ["O", 0.7467, 0.4184, 0.9428], ["Y", 0.9141, 0.4118, 0.8035], ["Y", 0.3845, 0.1925, 0.6992], ["Y", 0.2076, 0.0537, 0.6153], ["O", 0.3749, 0.3803, 0.9834], ["O", 0.9287, 0.6296, 0.6829], ["Y", 0.2887, 0.7856, 0.9112], ["O", 0.3935, 0.0265, 0.7402], ["Y", 0.8441, 0.7291, 0.8273], ["O", 0.6369, 0.1269, 0.4594], ["O", 0.0465, 0.8488, 0.6961], ["O", 0.8619, 0.6604, 0.8987], ["Y", 0.6736, 0.5954, 0.9047], ["O", 0.1451, 0.6405, 0.4627], ["O", 0.331, 0.7624, 0.8443], ["O", 0.8762, 0.8957, 0.4618], ["O", 0.6196, 0.1165, 0.859], ["O", 0.5593, 0.824, 0.5833], ["O", 0.215, 0.2266, 0.4935], ["Y", 0.1729, 0.6526, 0.8229], ["O", 0.5696, 0.3818, 0.5684], ["Y", 0.1741, 0.7332, 0.5438], ["O", 0.7967, 0.7731, 0.7573], ["Y", 0.8417, 0.0903, 0.6303], ["O", 0.1649, 0.9345, 0.5512], ["Y", 0.5718, 0.4063, 0.6407], ["O", 0.8815, 0.4314, 0.5692], ["O", 0.9953, 0.9732, 0.6118], ["Y", 0.4583, 0.0661, 0.8109], ["Y", 0.7401, 0.2776, 0.5594], ["O", 0.0646, 0.0317, 0.4797], ["O", 0.7306, 0.0427, 0.9455], ["O", 0.9975, 0.6005, 0.7871], ["O", 0.2928, 0.5087, 0.7947], ["Y", 0.1225, 0.962, 0.8192], ["Y", 0.026, 0.556, 0.9209], ["O", 0.68, 0.5553, 0.666], ["Y", 0.2506, 0.3108, 0.8113], ["O", 0.2685, 0.1034, 0.8286], ["Y", 0.3505, 0.7116, 0.6366], ["O", 0.316, 0.2274, 0.6327], ["O", 0.9452, 0.1735, 0.5635], ["O", 0.251, 0.3009, 0.8863], ["O", 0.7482, 0.2964, 0.638], ["O", 0.9771, 0.766, 0.5423], ["O", 0.5282, 0.4697, 0.8757], ["O", 0.2039, 0.4161, 0.5646], ["O", 0.8261, 0.6623, 0.6024], ["O", 0.1308, 0.1387, 0.9803], ["Y", 0.6716, 0.7466, 0.6368], ["O", 0.0686, 0.2904, 0.7834], ["Y", 0.3415, 0.4689, 0.9137], ["Y", 0.0343, 0.2488, 0.8951], ["Y", 0.9568, 0.8971, 0.9078], ["O", 0.0914, 0.0449, 0.8894], ["O", 0.1748, 0.8123, 0.7718], ["O", 0.5, 0.2088, 0.9479]]}, "structure_after_r2scan": {"lattice_angstrom": [[10.99, 0.0, 0.0], [0.0, 10.99, 0.0], [0.0, 0.0, 30.869]], "sites_fractional": [["Si", 0.9813, 0.9847, 0.4395], ["Si", 0.2728, 0.2805, 0.4497], ["Si", 0.0325, 0.5391, 0.4473], ["Si", 0.2389, 0.7395, 0.4412], ["Si", 0.5307, 0.0258, 0.4465], ["Si", 0.7367, 0.2302, 0.4469], ["Si", 0.472, 0.4926, 0.448], ["Si", 0.7736, 0.7841, 0.4491], ["Ge", 0.1254, 0.3801, 0.4047], ["Si", 0.3818, 0.1361, 0.4049], ["Ge", 0.1219, 0.8731, 0.3978], ["Si", 0.3775, 0.6279, 0.3994], ["Ge", 0.6225, 0.3784, 0.4067], ["Si", 0.875, 0.1311, 0.3999], ["Ge", 0.6273, 0.8779, 0.4021], ["Si", 0.8818, 0.6385, 0.4049], ["Si", 0.0023, 0.2536, 0.357], ["Ge", 0.2563, 0.0074, 0.3574], ["Si", 0.9985, 0.7484, 0.3542], ["Ge", 0.2506, 0.5013, 0.3554], ["Si", 0.5028, 0.2546, 0.3571], ["Ge", 0.7531, 0.0028, 0.3548], ["Si", 0.5028, 0.752, 0.3562], ["Ge", 0.753, 0.5047, 0.3595], ["Si", 0.1236, 0.1264, 0.3115], ["Si", 0.3764, 0.3736, 0.3115], ["Si", 0.1236, 0.6264, 0.3115], ["Si", 0.3764, 0.8736, 0.3115], ["Si", 0.6236, 0.1264, 0.3115], ["Si", 0.8764, 0.3736, 0.3115], ["Si", 0.6236, 0.6264, 0.3115], ["Si", 0.8764, 0.8736, 0.3115], ["Si", 0.9986, 0.0014, 0.268], ["Si", 0.2514, 0.2486, 0.268], ["Si", 0.9986, 0.5014, 0.268], ["Si", 0.2514, 0.7486, 0.268], ["Si", 0.4986, 0.0014, 0.268], ["Si", 0.7514, 0.2486, 0.268], ["Si", 0.4986, 0.5014, 0.268], ["Si", 0.7514, 0.7486, 0.268], ["Ge", 0.1236, 0.3736, 0.2235], ["Si", 0.3764, 0.1264, 0.2235], ["Ge", 0.1236, 0.8736, 0.2235], ["Si", 0.3764, 0.6264, 0.2235], ["Ge", 0.6236, 0.3736, 0.2235], ["Si", 0.8764, 0.1264, 0.2235], ["Ge", 0.6236, 0.8736, 0.2235], ["Si", 0.8764, 0.6264, 0.2235], ["Si", 0.9986, 0.2486, 0.178], ["Ge", 0.2514, 0.0014, 0.178], ["Si", 0.9986, 0.7486, 0.178], ["Ge", 0.2514, 0.5014, 0.178], ["Si", 0.4986, 0.2486, 0.178], ["Ge", 0.7514, 0.0014, 0.178], ["Si", 0.4986, 0.7486, 0.178], ["Ge", 0.7514, 0.5014, 0.178], ["Si", 0.1236, 0.1264, 0.1335], ["Si", 0.3764, 0.3736, 0.1335], ["Si", 0.1236, 0.6264, 0.1335], ["Si", 0.3764, 0.8736, 0.1335], ["Si", 0.6236, 0.1264, 0.1335], ["Si", 0.8764, 0.3736, 0.1335], ["Si", 0.6236, 0.6264, 0.1335], ["Si", 0.8764, 0.8736, 0.1335], ["Si", 0.9985, 0.0002, 0.0919], ["Si", 0.2547, 0.2415, 0.0913], ["Si", 0.9989, 0.4987, 0.0892], ["Si", 0.2576, 0.7445, 0.0887], ["Si", 0.5056, 0.9944, 0.0876], ["Si", 0.7522, 0.2468, 0.089], ["Si", 0.4983, 0.502, 0.089], ["Si", 0.7508, 0.7473, 0.0873], ["Ge", 0.1148, 0.3539, 0.0494], ["Si", 0.377, 0.1201, 0.0443], ["Ge", 0.1184, 0.8673, 0.0492], ["Si", 0.3834, 0.6269, 0.0402], ["Ge", 0.6137, 0.3622, 0.0451], ["Si", 0.8774, 0.1191, 0.0456], ["Ge", 0.609, 0.8513, 0.0391], ["Si", 0.8768, 0.6174, 0.0412], ["Si", 0.0197, 0.2147, 0.0006], ["Ge", 0.2301, 0.0032, 0.0027], ["Si", 0.9821, 0.7705, 0.0018], ["Ge", 0.2541, 0.4701, 0.0082], ["Si", 0.4716, 0.2615, 0.9974], ["Ge", 0.7609, 0.9793, 0.0013], ["Si", 0.5144, 0.6922, 0.9788], ["Ge", 0.7334, 0.4895, 0.9973], ["O", 0.9836, 0.4961, 0.4944], ["O", 0.3931, 0.4983, 0.6271], ["O", 0.853, 0.2274, 0.867], ["O", 0.248, 0.3414, 0.7129], ["O", 0.5427, 0.082, 0.6689], ["Y", 0.0307, 0.3283, 0.5363], ["O", 0.6884, 0.084, 0.5797], ["O", 0.7063, 0.0495, 0.7495], ["O", 0.354, 0.0555, 0.566], ["O", 0.632, 0.7357, 0.8635], ["O", 0.0505, 0.7869, 0.8566], ["Y", 0.7867, 0.0905, 0.8174], ["O", 0.7147, 0.7298, 0.4938], ["O", 0.1693, 0.0896, 0.6933], ["Y", 0.0479, 0.2437, 0.7132], ["O", 0.9496, 0.9996, 0.786], ["Y", 0.5155, 0.0135, 0.6023], ["Y", 0.9718, 0.7687, 0.6312], ["Y", 0.9649, 0.9661, 0.5403], ["O", 0.2258, 0.6072, 0.8894], ["Y", 0.2274, 0.9111, 0.7129], ["O", 0.5023, 0.5639, 0.493], ["O", 0.5464, 0.8902, 0.7881], ["O", 0.5339, 0.8096, 0.9464], ["O", 0.4344, 0.2532, 0.7922], ["O", 0.1467, 0.69, 0.6121], ["O", 0.7987, 0.2826, 0.49], ["O", 0.553, 0.5458, 0.7641], ["Y", 0.5793, 0.3861, 0.8099], ["Y", 0.8708, 0.9308, 0.7261], ["O", 0.0552, 0.7434, 0.9573], ["O", 0.3594, 0.6637, 0.5581], ["Y", 0.846, 0.6084, 0.536], ["Y", 0.2748, 0.0214, 0.5053], ["O", 0.4233, 0.9635, 0.8798], ["O", 0.2932, 0.8043, 0.4849], ["Y", 0.7045, 0.2208, 0.9174], ["O", 0.1751, 0.4781, 0.9584], ["O", 0.0333, 0.3528, 0.6531], ["Y", 0.4975, 0.7625, 0.518], ["O", 0.7672, 0.8924, 0.6612], ["O", 0.3697, 0.3899, 0.4665], ["O", 0.7512, 0.5302, 0.8249], ["Y", 0.8667, 0.458, 0.6427], ["Y", 0.2801, 0.0872, 0.9], ["O", 0.9519, 0.2678, 0.9584], ["O", 0.4217, 0.6176, 0.9446], ["O", 0.27, 0.9397, 0.9516], ["O", 0.3005, 0.9032, 0.6459], ["Y", 0.3768, 0.4885, 0.7303], ["Y", 0.6238, 0.9219, 0.8943], ["Y", 0.3907, 0.4644, 0.5504], ["Y", 0.5225, 0.7122, 0.8076], ["Y", 0.5635, 0.9318, 0.7175], ["O", 0.5201, 0.3315, 0.7051], ["Y", 0.0691, 0.6578, 0.7261], ["O", 0.8845, 0.8743, 0.9832], ["O", 0.0213, 0.4313, 0.8668], ["O", 0.6434, 0.6152, 0.9748], ["Y", 0.7171, 0.2336, 0.7178], ["O", 0.2586, 0.629, 0.6991], ["O", 0.8862, 0.128, 0.6959], ["Y", 0.7489, 0.5758, 0.7314], ["O", 0.845, 0.3986, 0.7243], ["O", 0.813, 0.9156, 0.8623], ["O", 0.7342, 0.2774, 0.789], ["Y", 0.2188, 0.3905, 0.6366], ["O", 0.4771, 0.9594, 0.4895], ["O", 0.5096, 0.7683, 0.6791], ["O", 0.7468, 0.4171, 0.9452], ["Y", 0.9072, 0.4017, 0.8066], ["Y", 0.3754, 0.1819, 0.6992], ["Y", 0.1993, 0.0436, 0.6153], ["O", 0.3733, 0.3683, 0.9825], ["O", 0.9176, 0.6214, 0.6834], ["Y", 0.3455, 0.7806, 0.908], ["O", 0.3868, 0.0143, 0.7398], ["Y", 0.8519, 0.7223, 0.8276], ["O", 0.6347, 0.1255, 0.4611], ["O", 0.037, 0.8381, 0.6963], ["O", 0.8649, 0.6647, 0.8988], ["Y", 0.6858, 0.5689, 0.8974], ["O", 0.1424, 0.6373, 0.4627], ["O", 0.3539, 0.7478, 0.8385], ["O", 0.8724, 0.8955, 0.4627], ["O", 0.6231, 0.1082, 0.861], ["O", 0.5535, 0.8176, 0.5826], ["O", 0.2166, 0.2217, 0.4932], ["Y", 0.1868, 0.6482, 0.8218], ["O", 0.5621, 0.3732, 0.568], ["Y", 0.1672, 0.7252, 0.5435], ["O", 0.7847, 0.7594, 0.7586], ["Y", 0.8347, 0.0831, 0.6295], ["O", 0.1577, 0.926, 0.5509], ["Y", 0.5636, 0.3942, 0.6401], ["O", 0.8745, 0.4238, 0.5684], ["O", 0.9877, 0.964, 0.6117], ["Y", 0.4526, 0.0525, 0.8109], ["Y", 0.734, 0.2703, 0.5585], ["O", 0.0585, 0.0319, 0.4807], ["O", 0.7372, 0.0336, 0.9465], ["O", 0.992, 0.5931, 0.7884], ["O", 0.29, 0.4918, 0.7943], ["Y", 0.1093, 0.9515, 0.8188], ["Y", 0.043, 0.5746, 0.9158], ["O", 0.6728, 0.5439, 0.6648], ["Y", 0.2432, 0.2967, 0.8092], ["O", 0.2582, 0.0871, 0.8263], ["Y", 0.3415, 0.7027, 0.6365], ["O", 0.3066, 0.2174, 0.633], ["O", 0.938, 0.1664, 0.5637], ["O", 0.2462, 0.2844, 0.8841], ["O", 0.7424, 0.2889, 0.6372], ["O", 0.9699, 0.7592, 0.5432], ["O", 0.5314, 0.4412, 0.876], ["O", 0.1961, 0.4104, 0.5644], ["O", 0.8195, 0.6524, 0.6021], ["O", 0.1301, 0.1258, 0.9813], ["Y", 0.6631, 0.7367, 0.6357], ["O", 0.0575, 0.2783, 0.7841], ["Y", 0.3454, 0.4535, 0.911], ["Y", 0.0295, 0.25, 0.8947], ["Y", 0.9554, 0.8846, 0.9097], ["O", 0.079, 0.0403, 0.8878], ["O", 0.1666, 0.8038, 0.7721], ["O", 0.5261, 0.209, 0.9529]]}, "definitions": "The barrier for holes is the channel's valence edge less the insulator's, and that for electrons is the insulator's conduction edge less the channel's. By our own rule, the glass's valence edge passes over one filled level for every 20 anions, which in oxides usually puts it 0.2 to 0.7 eV under the highest, and with nitrogen can put it further. Its conduction edge passes over up to as many empty levels that are spread over fewer than ten atoms.", "run_times": ["r²SCAN and HSE06 on the channel's crystal in our DFT code (8 atoms): 120 s on 16 vCPUs (Intel Xeon).", "melt, quench and vibrations of the glass with PET-MAD, 6 runs (100 atoms): 794 to 1,457 s each on 4 vCPUs (AMD EPYC, Intel Xeon).", "r²SCAN relaxation of the glass in our DFT code, 6 runs (100 atoms): 71 to 793 s each on 16 vCPUs (AMD EPYC, Intel Xeon).", "levels of the glass in our DFT code, once with HSE06 and twice with dielectric-dependent PBE0, 6 runs (100 atoms): 268 to 374 s each on 16 vCPUs (AMD EPYC, Intel Xeon).", "melt and quench of the insulator on the channel with PET-MAD, 10 runs (214 atoms): 594 to 1,155 s each on 16 vCPUs (AMD EPYC, Intel Xeon).", "r²SCAN relaxation of the stack in our DFT code, 10 runs (214 atoms): 124 to 294 s each on 16 vCPUs (AMD EPYC, Intel Xeon)."]}